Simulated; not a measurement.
{"formula": "K3Li2F7", "space_group": "P2/m", "property": "Bader charges", "method": {"name": "r²SCAN, with Bader's analysis of the density", "program": "our DFT code", "known_error": "In our tests on over 100 crystals, our DFT code's and VASP's mean charges of an element differed by 0.01 e in the median, and by about 0.3 e at most, in perchlorates, where our DFT code's match a calculation with all the electrons."}, "notes": ["Sites are numbered by element in the order of the structure's list, and are given only where an element's atoms differ by 0.05 e or more.", "A Bader charge is not an oxidation state: in a salt it's usually smaller, and in an alloy it also counts how the atoms share the space.", "Our own script averages the atoms' charges, and gives any maximum of the density on a bond between two like atoms of a non-metal or metalloid to those atoms.", "Electrons between the atoms, as in an electride, count as an atom's unless the density has a maximum there.", "The remaining notes are on the crystal's structure and ground state.", "r²SCAN can give a metal moments that are too large, or that the real one lacks, and can choose the wrong order."], "caution": "The crystal's structure or ground state is in some doubt; see the notes after the results.", "structure": {"cell": {"a": 3.9, "b": 3.698, "c": 11.464, "beta": 97.54}, "sites": [["K", "1a", 0, 0, 0], ["K", "2m", 0.147, 0, 0.3607], ["Li", "2n", 0.437, 0.5, 0.8387], ["F", "1e", 0.5, 0.5, 0], ["F", "2m", 0.4181, 0, 0.7954], ["F", "2n", 0.0755, 0.5, 0.1955], ["F", "2n", 0.3451, 0.5, 0.5606]], "relaxed_in": "r²SCAN", "starting_structure": "a calculated one from the Alexandria database"}, "values": {"mean_charges_e": {"K": 0.89, "Li": 0.91, "F": -0.64}, "charges_of_unlike_sites_e": {"F1": -0.86, "F2": -0.68, "F3": -0.68, "F4": -0.46}, "mean_basin_volumes_Å3": {"K": 17.9, "Li": 2.9, "F": 14.9}}, "ground_state": {"method": "r²SCAN", "program": "our DFT code", "energy_above_hull_meV_per_atom": 41, "magnetic_order": "ferromagnetic", "kind_of_order_is_decided_in_this_method": false}, "notes_on_the_results": {"notes": ["The remaining notes are on the crystal's structure and ground state.", "The crystal's relaxation began in space group Cmmm with 12 atoms in the primitive cell, and didn't keep that symmetry.", "Started from a learned potential's guess instead, DFT relaxes the crystal into another form, with space group C2/m and 13.89 Å³ per atom, which is 7 meV per atom lower, and which the energy above the hull doesn't count.", "The magnetic order is undecided, since an order that lay near or below parallel spins in rougher runs has no final run on this structure.", "The ground state's Fermi level lies about 0.4 eV below a gap of about 0.8 eV, with 1 hole between them for every 12 atoms. The crystal's carriers and moments are those of holes in its anions' p bands. A functional without exact exchange spreads such holes too far, and so can a hybrid on the same symmetric structure. A real crystal would probably trap them, on single anions or in bonds between two, and not be a magnetic metal."]}, "run_times": {"this_property": ["Our DFT code, r²SCAN single point with Bader charges (24 atoms, 300 k-points, spin-polarised): 2.0 min on 16 vCPUs (Intel Xeon)."]}}